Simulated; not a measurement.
{"formula": "Cu2SiS3", "space_group": "Cmc2_1", "property": "point defect", "of": {"defect": "Mg on Cu's site"}, "method": {"name": "HSE06 supercell at one k-point, with the atoms relaxed from where r²SCAN left them after a search in PBEsol, and corrected for its size, with r²SCAN's changes of energy in a larger supercell of 144 atoms", "program": "VASP 6.6.1, with our DFT code for the band gap and the permittivities, and pydefect 0.10.1 for the correction", "known_error": "Twenty donors' levels were 0.13 eV from measured ones on average, but the eight deeper than 0.1 eV were 0.3 off and the worst 1.2; those tests had no larger supercell and no relaxation in the hybrid."}, "notes": ["Charges from +1 to −1 were calculated, in a supercell of 72 atoms whose images lie 10.9 Å apart. There, at one mean-value k-point, away from Γ, VASP relaxed 14 defect structures with PBEsol, and then, with r²SCAN, the best at each charge that the defect held. A relaxation stops, often at its first step in the second functional, once it is predicted to gain under 4 meV more in the first or 8 meV in the second, and that gain is counted. One that runs out of steps may have up to 50 meV left. The size correction (after Kumagai and Oba) uses a static permittivity of 9.0 to 10.6 by axis.", "This Mg has its usual valence at a charge of +1, so at −1 the last electrons may be trapped on the host's atoms beside it, or lie in its own 3s shell. Only the nearest neighbours are listed, so longer bonds may be left out.", "The remaining notes are on the crystal's structure and ground state.", "r²SCAN puts Cu's and Ag's filled d levels too high, so such a compound's gap is typically 0.6 to 1.1 eV too narrow, and can close."], "caution": "Some of these results are doubtful; see the notes after them.", "values": {"host_band_gap_eV": 2.46, "stable_charges": [1, -1], "transition_levels": [{"charges": "+1/-1", "above_valence_band_eV": 1.67, "below_conduction_band_eV": 0.79}]}, "structure": {"cell": {"a": 10.912, "b": 6.351, "c": 6.043}, "sites": [["Cu", "8b", 0.1614, 0.1638, 0], ["Si", "4a", 0, 0.3309, 0.471], ["S", "4a", 0, 0.3448, 0.8429], ["S", "8b", 0.1616, 0.177, 0.375]], "relaxed_in": "r²SCAN", "starting_structure": "a calculated one from the Materials Project"}, "ground_state": {"method": "r²SCAN", "program": "our DFT code", "energy_above_hull_meV_per_atom": 8, "magnetic_order": "none"}, "notes_on_the_results": {"notes": ["VASP then relaxed the perfect cell and four of the defect's structures in HSE06, on the same lattice. The perfect cell's atoms moved by up to 0.03 Å, which gained 0.13 eV, and the defect's structures were given the same moves beforehand. The valence-band top is the perfect cell's highest level, moved by r²SCAN's step from its k-point to the true top. The gap of 2.46 eV is HSE06's by our DFT code on r²SCAN's structure, plus the 0.07 eV by which relaxing widened it at the cell's k-point.", "With r²SCAN, VASP also relaxed the states that are stable or nearly so in a larger supercell, of 144 atoms whose images lie 14.0 Å apart, and corrected them likewise. That changed their energies by 0.00 eV at +1, −0.03 eV at 0 and +0.09 eV at −1. HSE06 wasn't run in that cell, and its energies at those charges are given the same changes.", "As the Fermi level rises through the gap, the defect's charge goes from +1 to −1. (+1/−1) lies 1.67 eV above the valence-band top and 0.79 eV below the conduction-band bottom. It takes more than one electron at once (negative U), and there the charge 0 lies 0.26 eV higher.", "Counting from the valence-band top, the study from r²SCAN's energies, in HSE06's gap of 2.39 eV on r²SCAN's structure, has (+1/−1) at 1.69 eV. Not all of that study's levels are settled.", "At a charge of +1, it has 4 S at 2.39 to 2.47 Å, where Cu had 4 S at 2.28 to 2.32 Å. At a charge of −1, it has 4 S at 2.41 Å, where Cu had 4 S at 2.28 to 2.32 Å, and one Si atom has moved 1.0 Å off its site.", "The defect's own relaxation in HSE06 gained 0.01 eV at +1, 0.02 eV at 0 and 0.02 eV at −1.", "The following capture's numbers are only for information, and aren't settled, since one of its two states isn't counted as stable. At a charge of −1 the defect can capture a hole from the valence-band top, which frees 1.41 eV. Its luminescence isn't settled, since with the atoms held the charge of 0 didn't stay on the defect, so these numbers are only for information. The atoms then move, by 12.3 amu^½ Å in mass-weighted distance, and give 0.96 eV to phonons, so the emission peaks at 0.45 eV. Of that relaxation, 0.03 eV is the correction for the cell's size, mostly for the ions' polarisation beyond it. The motion and its forces are only those within the cell. By the forces that set off that motion, the phonons' mean energy is 24 meV, and so the Huang–Rhys factor is 40. That makes the band 0.36 eV wide at half its height in the cold, and 0.54 eV at 300 K. The two states' parabolas cross 0.05 eV up, which is the classical barrier to capture without light. Any error in HSE06's gap passes into these energies. This capture is at the level (0/−1), 1.41 eV above the valence-band top and 1.05 eV below the conduction-band bottom. That isn't among the levels above, since the state at a charge of 0 misses being stable by 0.26 eV where it comes nearest. In that state, with one unpaired electron and 53% of the atoms' spin on one Si and one S, it has 4 S at 2.38 to 2.47 Å, where Cu had 4 S at 2.28 to 2.32 Å.", "HSE06 often makes so wide a gap too narrow, by a few tenths of an eV or, in the widest, by over 2 eV, so levels may lie further from one edge or both than is given, and one just inside the true gap may be missed.", "Another form of this crystal is 2 meV per atom lower, so this one may be unstable to a distortion that this supercell can't hold."]}, "run_times": {"this_property": ["Our DFT code, r²SCAN single point (12 atoms, 48 k-points): 7 s on 4 vCPUs (AMD EPYC).", "Our DFT code, HSE06 single point with band energies (12 atoms, 60 k-points, bands at 7 k-points): 1.8 min on 16 vCPUs (AMD EPYC).", "Our DFT code, r²SCAN single point with band energies (12 atoms, 90 k-points, bands at 4 k-points): 15 s on 4 vCPUs (AMD EPYC).", "Our DFT code, r²SCAN DFPT Γ-point phonons, permittivity and Born charges with their ground state (12 atoms, 72 k-points, further k-points of its own for the field's response): 42 s on 16 vCPUs (AMD EPYC).", "pydefect, finite-size charge corrections, 22 runs: 2 to 6 s each on 4 vCPUs, summing to 56 s.", "Its runs, timed or not, include those on the perfect crystal, and the semilocal search for the defect's structures."]}}